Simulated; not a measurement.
{"formula": "Sn3PSe2", "space_group": "I4/mmm", "property": "electric field gradients and quadrupole couplings", "method": {"name": "r²SCAN+rVV10", "program": "dft", "known_error": "In our tests on 74 crystals, 83 quadrupole couplings of various elements lay typically 10% from the measured ones, and within 25% four times in five, though small ones can be far off."}, "notes": ["The gradients are for atoms at rest. Vzz is the tensor's principal value of largest size. A site's number counts its element's sites in the structure's order.", "Spin–orbit coupling is left out, which can move the gradients at and beside Sn. In our tests it moved some heavy elements' by next to nothing, and Bi's in Bi₂Se₃ by over half."], "caution": "Some of these results are doubtful; see the notes after them.", "values": {"sites": {"Sn1": {"Vzz_1e21_V_per_m2": 9.65, "asymmetry": 0.0}, "Sn2": {"Vzz_1e21_V_per_m2": -4.36, "asymmetry": 0.0}, "P": {"Vzz_1e21_V_per_m2": -1.57, "asymmetry": 0.0, "Vzz_axis": "along c (towards a neighbouring Sn)"}, "Se": {"Vzz_1e21_V_per_m2": -4.33, "asymmetry": 0.0}}}, "structure": {"cell": {"a": 4.098, "c": 17.762}, "sites": [["Sn", "2a", 0, 0, 0], ["Sn", "4e", 0, 0, 0.3444], ["P", "2b", 0, 0, 0.5], ["Se", "4e", 0, 0, 0.1656]], "relaxed_in": "r²SCAN+rVV10", "starting_structure": "a calculated one from the Alexandria database"}, "ground_state": {"method": "r²SCAN+rVV10", "program": "dft", "energy_above_hull_meV_per_atom": 79, "magnetic_order": "none"}, "notes_on_the_results": {"notes": ["At P, a coarser mesh of k-points changes the gradient by 10%.", "By Löwdin's projections, P's p orbital along the axis of Vzz holds 1.25 electrons, and the two across it 1.23 each on average. These counts move charge from anions to cations, so they compare only between sites with like neighbours, and to about 0.03 electron. In our tests an imbalance of under 0.2 electron followed the gradient poorly.", "At Sn1, Sn2 and Se, a coarser mesh of k-points may change the gradient by up to a quarter, or by 0.04 × 10²¹ V/m² where it is small."]}, "run_times": {"this_property": ["r²SCAN+rVV10 single point with electric field gradients, 2 runs (6 atoms): 9 s (1,600 k-points) and 13 s (2,700 k-points) on 16 vCPUs (AMD EPYC).", "r²SCAN+rVV10 single point (6 atoms, 576 k-points): 15 s on 4 vCPUs (AMD EPYC).", "Together these used 6.9 vCPU-minutes."]}}